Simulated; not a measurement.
{"material": "amorphous Al₇₈La₁₂Sr₁₀ oxide", "nominal_atomic_percent": {"Al": 31.84, "La": 4.9, "O": 59.18, "Sr": 4.08}, "how_its_cells_were_made": "The learned potential PET-MAD-S 1.6 cooled 6 melts of about 100 atoms (starting temperature 3400 to 3800 K) at 74 to 83 K/ps, with its pressure corrected to DFT's, to 45% of their starting temperature, and then to 300 K in a few ps. VASP, in r²SCAN+rVV10 without spin, then relaxed each glass's atoms and volume at 0 K. Springs kept the hot anions from pairing. So fast a quench leaves more disorder than a real glass has, and the composition may really crystallise or unmix.", "cell": "Number 2 of 6. One cell's values scatter about the glass's.", "atoms_in_the_cell": {"Al": 33, "La": 5, "O": 61, "Sr": 4}, "structure": {"method": "A learned potential's quench, last relaxed in r²SCAN+rVV10 by our DFT code.", "cubic_cell_side_angstrom": 10.955, "positions_angstrom": {"Al": [[2.08, 3.57, 3.84], [3.72, 4.16, 6.39], [7.51, 6.58, 2.33], [4.25, 8.52, 1.03], [10.01, 3.09, 5.01], [3.44, 3.26, 1.07], [5.85, 4.68, 2.33], [2.09, 6.45, 5.07], [10.45, 1.15, 1.33], [9.46, 6.04, 6.76], [3.59, 1.17, 6.76], [0.52, 0.66, 6.69], [1.05, 5.27, 8.14], [4.87, 7.46, 3.9], [7.09, 9.1, 0.4], [2.57, 6.16, 2.11], [6.3, 0.41, 8.17], [0.02, 0.7, 9.44], [10.22, 7.45, 4.22], [6.09, 10.13, 3.02], [2.3, 9.84, 4.93], [9.54, 9.33, 10.56], [4.71, 2.08, 4.17], [5.07, 8.58, 8.95], [8.96, 9.84, 2.83], [7.02, 3.1, 8.96], [2.0, 2.79, 8.9], [2.63, 0.81, 2.58], [4.21, 8.99, 6.54], [6.08, 5.75, 7.65], [9.99, 3.49, 10.02], [0.47, 6.57, 10.66], [8.83, 1.64, 7.46]], "La": [[0.99, 8.34, 7.67], [0.95, 9.25, 1.62], [3.98, 5.44, 9.92], [8.16, 6.24, 9.89], [10.07, 4.64, 2.36]], "O": [[2.43, 4.32, 2.21], [2.55, 10.16, 3.28], [3.28, 6.73, 3.63], [1.1, 6.75, 1.34], [0.5, 3.78, 8.98], [10.39, 9.03, 3.49], [8.74, 3.14, 3.78], [7.63, 2.9, 7.31], [9.67, 4.58, 5.86], [10.18, 5.33, 10.92], [5.32, 8.18, 5.43], [8.95, 6.64, 3.27], [0.68, 6.44, 4.0], [10.09, 2.73, 0.71], [9.78, 7.57, 5.93], [5.06, 5.27, 6.36], [1.09, 0.82, 1.84], [0.41, 3.27, 3.92], [7.81, 0.23, 7.27], [5.0, 8.75, 2.65], [8.02, 8.99, 9.79], [1.94, 1.68, 7.14], [6.02, 6.22, 3.3], [2.77, 4.16, 7.89], [0.85, 10.28, 5.7], [8.3, 3.95, 9.81], [4.86, 4.29, 0.97], [7.54, 9.49, 3.79], [5.32, 9.04, 10.62], [10.83, 8.2, 10.25], [4.4, 2.54, 5.9], [10.39, 10.86, 10.89], [2.99, 3.34, 10.35], [2.6, 8.23, 5.62], [5.75, 9.63, 7.73], [5.92, 4.47, 8.87], [7.72, 6.16, 7.21], [1.73, 6.27, 9.48], [2.69, 4.64, 5.05], [5.62, 3.39, 3.48], [4.61, 0.98, 8.11], [10.12, 1.73, 6.19], [7.03, 7.36, 0.86], [9.28, 0.55, 2.44], [7.54, 4.86, 1.78], [3.77, 1.62, 1.51], [10.94, 10.59, 8.07], [10.32, 6.17, 8.28], [2.93, 9.57, 0.66], [1.46, 6.23, 6.73], [5.57, 0.65, 3.75], [9.75, 1.88, 8.99], [1.61, 1.27, 9.71], [6.64, 10.51, 1.39], [3.48, 8.58, 8.16], [2.93, 2.02, 3.87], [6.65, 1.48, 9.57], [3.77, 6.83, 0.96], [5.67, 6.96, 8.84], [8.92, 9.07, 1.23], [3.62, 10.58, 5.91]], "Sr": [[7.36, 1.94, 1.95], [3.89, 0.48, 10.37], [7.18, 4.22, 5.29], [7.66, 8.99, 6.2]]}}, "density": {"method": "The volume that VASP's r²SCAN+rVV10 gave after the learned potential's quench.", "known_error": "It was 4% from the measured density (root mean square) in 45 oxide glasses and dense films.", "g_per_cm3": 3.68}, "thermal_conductivity": {"method": "Calculated by the harmonic theory of Allen and Feldman, in r²SCAN+rVV10 without spin, by our plane-wave PAW DFT code. That relaxed the cell's atoms again at its volume, to 0.003 eV/Å, and found its force constants by perturbation theory, at 500 eV and Γ. They were interpolated to 4×4×4 wavevectors, with the long-ranged forces of the Born charges. A mode's diffusivity sums its couplings to the others by the heat flux, and we gave that sum's delta function a Gaussian's standard deviation of 1.3 meV, which is four spacings of the lower half of the modes. The modes have Bose–Einstein statistics, and the structure is frozen at every temperature. Anharmonicity, the long free paths of sound waves, any electrons' heat and a film's interfaces are left out.", "known_error": "It usually reads low, and it failed its check on films. For about 55 bulk oxide glasses at room temperature, it gave a median 0.8 of the measured value, and 0.65 to 1.1 for eight in ten. About a quarter of those were measured as diffusivities, which we multiplied by our own heat capacities. For 19 oxide and nitride films the median was 0.8 too, but that range was 0.5 to 1.6, and it predicted the changes between one laboratory's films no better than assuming none. In–Zn and In–Ga–Zn oxides read 0.45 to 0.75, and no oxide of Hf or Zr could be checked. Other temperatures are nearly unchecked, and the cold values can be much lower still, as Si₃N₄'s was at 100 K.", "at_300_k_w_per_m_k": 0.985, "along_x_y_and_z_at_300_k_w_per_m_k": [1.03, 0.991, 0.933], "by_temperature_w_per_m_k": {"100 K": 0.419, "150 K": 0.631, "200 K": 0.788, "250 K": 0.902, "300 K": 0.985, "400 K": 1.09, "500 K": 1.15, "600 K": 1.19}}, "dielectric_response": {"method": "Perturbation theory in r²SCAN+rVV10 by our DFT code, on a shifted 2×2×2 mesh, with the ions' part from the harmonic modes at Γ. One soft mode can dominate that part in a cell.", "known_error": "These weren't themselves checked against measurements. In 356 oxide cells both constants were a median 2% above those of a method in VASP, whose static constant erred by about 25% against measured oxides. That one was 1.6 to 1.8 times too high for five of nine films with much La or Zr, and only 0.4 to 0.6 of the four highest measured constants, those of Nb₂O₅, SrTa₂O₆, LaLuO₃ and a bismuth borate.", "electronic_dielectric_constant": 2.94, "static_dielectric_constant": 10.2, "mean_born_charges_e": {"Al": 2.64, "La": 3.86, "O": -1.91, "Sr": 2.48}}, "run_times": ["r²SCAN+rVV10 relaxation, perturbation theory with a field and Allen–Feldman sums in our DFT code (103 atoms): 525 s on 16 vCPUs (AMD EPYC)."]}